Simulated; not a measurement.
{"step": "Al(C2H5)2* → Al(C2H5)* + C2H5*", "face": "IrAl(110)", "about": "Part of a network of reactions for the thermal atomic layer deposition of IrAl on itself. The slab was cut from the crystal at rev-vdW-DF2's lattice (a = 3.006 Å), and is 6.5 Å thick, with its lowest 50% of atoms held and Al and Ir outermost. In rev-vdW-DF2 it had the lowest surface energy, by only 1 to 3%, of 8 endings of 5 low-index faces that aren't polar, each in its smallest cell, at chemical potentials midway between those of the film's equilibria with its two neighbouring solids. In rev-vdW-DF2's tests of this slab with Cl, CO and an adatom, a finer k-mesh than the energies' moved an energy of adsorption by up to 0.04 eV (2.2%), a wider cell (where the site was the same) by 0.02 eV (1.0%), and more held layers by 0.08 eV (4.1%), where the percentages are of those energies' mean size.", "method": "Plane-wave PAW DFT in our DFT code. rev-vdW-DF2 made the structures and vibrations, from starts that learned potentials proposed, and r²SCAN+rVV10, optB88-vdW and RPBE are single points on those structures. optB88-vdW is close kin to rev-vdW-DF2, so their agreement shows little, and RPBE has no dispersion, so it binds large fragments too weakly. A star marks what is adsorbed. Each fragment is alone in its cell on a clean face, where a film that grows is crowded and rough. Energies are electronic, with no zero-point energy unless they say so. The slab is Al32Ir32, with its lowest 32 atoms held, in a cell of 1.02 nm² by 25 Å, with a dipole correction. Its k-mesh is 2×2 shifted for structures and 3×3 for energies, which are extrapolated from a Gaussian smearing of 0.2 eV. Each energy had a search for lower electronic states. rev-vdW-DF2's also tested for a magnet, and the other methods have spin only where it found one. Wavenumbers are with the slab held still, so by the reduced mass the stretch of a bond to one of its atoms is too low, by up to about half where that atom is much the lighter. Reactants and products are each at their lowest found, and apart, from runs that aren't among those timed here. Atoms count as bonded within 1.22 times the sum of their covalent radii plus 0.1 Å, and hollows of different stacking aren't told apart.", "search": "The learned potential PET-MAD began 18 scans and 40 guesses with the bonds half made, and refined the lowest, which it also tried at 24 other places. Another learned potential climbed from 32 copies of the lowest tops. DFT tried 4 of the lowest paths, and a lower one may exist. Moves between sites and conformers are taken to be faster than the step. One calculator jumped between all these structures, which is the likely cause of any warning on its trajectory's energy.", "known_errors": ["Against 15 barriers of small molecules on Ru, Rh, Ir and NiAl, derived from measurements (three are those of functionals that match molecular beams, one of them RPBE), the mean absolute error was 0.41 eV (46% of the mean size) in rev-vdW-DF2, 0.50 (55%) in r²SCAN+rVV10, 0.35 (39%) in optB88-vdW and 0.16 (18%) in RPBE. On average rev-vdW-DF2 put the 7 from the gas 0.56 eV (77%) too low, the 5 splittings on the surface 0.29 eV (31%) too low and the 3 recombinations 0.28 eV (22%) too high. In rev-vdW-DF2, 29 differences between them of over 0.2 eV (0.87 on average) were 58% off, and 86% had the right sign. So rev-vdW-DF2 missed our pass mark (0.2 eV and 25%, with differences under 50% off and 85% right in sign). RPBE met it. Trends between faces are barely tested. No measured case had a halogen, a precursor or a large ligand, or was on Mo or a silicide.", "In all 26 whole reactions that were checked against tabulated enthalpies (of metal halides, carbonyls and RuO₄), all four methods put the way from the gaseous precursor to the film too far uphill, by a mean 1.6 to 1.9 eV a molecule (47% to 57% of the mean size). Their spread doesn't show this error, and how it's shared among the steps is unknown.", "A random 162 steps were searched again on PET-MAD alone, about three times as hard and from another seed. In rev-vdW-DF2 its top was over 0.1 eV lower (about 14% of a typical barrier) in 24, and that much higher in 11. Only 10 of the lower ones were converged saddles that lead to the products, and those were at most 0.5 eV lower.", "As a test of the program alone, VASP made r²SCAN+rVV10 single points on the same structures for 1099 steps of smaller fragments without spin. Its barriers differed from our DFT code's by a mean 0.004 eV (0.6% of their mean size), and by at most 0.03."], "outcome": "The top is a saddle that was converged on DFT's forces, with a negative curvature along its mode. DFT relaxations from its two sides gave the structures before and after it. Those could stop at 0.05 eV/Å, so either may be a shelf and no true minimum.", "top_above_the_reactants_eV": {"rev-vdW-DF2": 0.36, "r²SCAN+rVV10": 0.45, "optB88-vdW": 0.34, "RPBE": 0.3, "range": "0.15 eV, 41% of their mean size (0.11 eV without RPBE)"}, "reaction_energy_eV": {"rev-vdW-DF2": -0.37, "r²SCAN+rVV10": -0.32, "optB88-vdW": -0.38, "RPBE": -0.53, "range": "0.21 eV, 53% of their mean size (0.06 eV without RPBE)", "signs": "agree"}, "rates": {"about": "By transition-state theory, at kT/h over the highest in free energy of the top and the two sides, with no tunnelling, diffusion or count of equivalent paths. Where two fragments meet, a constant is per site, and is to be multiplied by both coverages. The adsorbate's atoms vibrate harmonically on a rigid slab, with imaginary modes and those under 50 cm⁻¹ raised to that, which understates the entropy of what is loosely bound.", "°C": [200, 300, 400], "forward": {"rev-vdW-DF2_zero_point_change_to_the_top_eV": -0.02, "rev-vdW-DF2_prefactor_over_the_top_at_300_°C_per_s": "9.6e+12", "log10_rate_constant_per_s": {"rev-vdW-DF2": [9.4, 10.0, 10.5], "r²SCAN+rVV10": [8.4, 9.2, 9.8], "optB88-vdW": [9.5, 10.2, 10.6], "RPBE": [10.0, 10.5, 10.9], "range": [1.6, 1.3, 1.1], "range_without_RPBE": [1.1, 1.0, 0.8]}}, "backward": {"rev-vdW-DF2_zero_point_change_to_the_top_eV": -0.02, "rev-vdW-DF2_prefactor_over_the_top_at_300_°C_per_s": "1.1e+12", "log10_rate_constant_per_s": {"rev-vdW-DF2": [4.5, 5.8, 6.7], "r²SCAN+rVV10": [4.1, 5.4, 6.4], "optB88-vdW": [4.5, 5.9, 6.8], "RPBE": [3.4, 4.9, 6.0], "range": [1.1, 1.0, 0.8], "range_without_RPBE": [0.4, 0.5, 0.4]}}}, "in_rev-vdW-DF2": {"apart": {"Al(C2H5)2*": "Al to 2 Al and 2 Ir; C to 1 Ir", "Al(C2H5)*": "Al to 2 Al and 2 Ir", "C2H5*": "C to 1 Ir"}, "along_the_path": {"before": {"eV_against_the_top_on_the_structures_mesh": -0.26, "parting_Al1–C9_Å": 2.46, "bonded": "Al to 2 Al and 2 Ir; C to 1 Ir"}, "top": {"eV_against_the_top_on_the_structures_mesh": 0.0, "parting_Al1–C9_Å": 2.81, "bonded": "Al to 1 Ir; C to 1 Ir"}, "after": {"eV_against_the_top_on_the_structures_mesh": -0.74, "parting_Al1–C9_Å": 4.66, "bonded": "Al to 2 Al and 2 Ir; C to 1 Ir"}}, "at_the_top": {"bonds_to_the_slab_Å": {"Al1–Ir(s)": [2.3], "C9–Ir(s)": [2.18]}, "own_bonds_Å": {"Al1–C2": 1.97, "C2–C5": 1.54, "C9–C12": 1.53}, "bader_charge_e": 0.91, "bader_charges_e": {"Al1": 1.89, "C2": -0.68, "C5": 0.04, "C9": -0.16, "C12": 0.01}, "work_function_eV": {"clean": 5.22, "with_it": 4.21}, "d_band_centre_of_the_bonded_atoms_when_clean_eV": -1.69, "largest_move_of_a_slab_atom_Å": 0.2, "wavenumbers_cm-1": "41i 14 42 63 75 97 124 184 209 225 240 305 326 436 591 618 625 887 906 936 948 978 984 1153 1169 1192 1213 1359 1370 1389 1410 1427 1429 1448 1458 2741 2869 2914 2924 2934 2948 2960 2967 2990 3003", "structure_Å": "Al1 0.00 0.00 2.12; C2 0.10 0.24 4.07; H3 0.74 -0.56 4.48; H4 0.67 1.17 4.19; C5 -1.23 0.32 4.83; H6 -1.07 0.54 5.90; H7 -1.80 -0.62 4.77; H8 -1.88 1.12 4.43; C9 -1.69 -2.25 2.12; H10 -2.66 -2.70 2.38; H11 -1.82 -1.21 2.53; C12 -0.61 -2.98 2.93; H13 -0.61 -4.05 2.69; H14 0.42 -2.63 2.72; H15 -0.78 -2.87 4.02; Ir(s) 0.25 0.27 -0.15; Ir(s) -1.50 -2.23 -0.05"}}, "run_times": ["a search for a fragment's poses with the learned potential PET-MAD (79 atoms): 457 s on 16 vCPUs (AMD EPYC).", "a search for a step's saddles with the learned potential PET-MAD (79 atoms): 1,322 s on 16 vCPUs (Intel Xeon).", "rev-vdW-DF2 search for a saddle and its ends in our DFT code, with the learned potential PET-MAD choosing the steps, 2 runs (79 atoms): 262 to 774 s each on 16 vCPUs (AMD EPYC, Intel Xeon).", "rev-vdW-DF2 relaxation of a slab in our DFT code (64 atoms): 18 s on 16 vCPUs (AMD EPYC).", "rev-vdW-DF2 single point on a slab in our DFT code, with a search for lower electronic states, 3 runs (64 to 79 atoms): 13 to 507 s each on 16 vCPUs (AMD EPYC, Intel Xeon).", "r²SCAN+rVV10 single point on a slab in our DFT code, with a search for lower electronic states, 2 runs (64 to 79 atoms): 79 to 111 s each on 16 vCPUs (AMD EPYC).", "optB88-vdW single point on a slab in our DFT code, with a search for lower electronic states, 2 runs (64 to 79 atoms): 30 to 35 s each on 16 vCPUs (AMD EPYC).", "RPBE single point on a slab in our DFT code, with a search for lower electronic states, 2 runs (64 to 79 atoms): 19 to 24 s each on 16 vCPUs (AMD EPYC).", "searches for saddles and their ends with a learned potential, and not DFT (79 atoms): 8 s on one shared H100.", "rev-vdW-DF2 force constants of an adsorbate by finite differences in our DFT code, 3 runs (79 atoms): 328 to 457 s each on 16 vCPUs (AMD EPYC)."]}